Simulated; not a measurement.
{"formula": "SrU2S6", "space_group": "P-31m", "property": "magnetic ground state among collinear orders", "method": {"name": "r²SCAN+rVV10", "program": "dft", "known_error": "On compounds of Ce, Yb and the actinides in our tests, it told rightly whether a magnet has a net moment or is an antiferromagnet in 29 of 41, and gave moments to 30 of 43 that have no magnetic order. Its competing phases and elements may have used any of our builds. Put on one zero, their energies agreed within 0.13 meV per atom in nine of ten, but about one magnetic run in fifty ended in another state."}, "notes": ["The moments are spins alone, and a site's is that within a sphere whose radius is about 0.4 of its atom's shortest bond.", "The values with spin–orbit coupling rest on a further run, with no atom moved and the spins started along c. All the others leave it out. A small change in an actinide's spin doesn't show that the coupling matters little.", "A partly filled 5f shell has several states in r²SCAN, and a calculation can end in one that is up to 0.1 eV per atom above the lowest, with another gap and another ranking of the magnetic orders.", "The moments on uranium are the spins alone, without the orbital moment, which opposes the spin and is usually as large or larger. The real moments on uranium, and their order, may be quite different, or they may vanish.", "r²SCAN puts the filled 5f levels of uranium too high and the empty ones too low, so the real gap may be much wider than r²SCAN's.", "With spin–orbit coupling a gap in r²SCAN+rVV10 is usually too narrow, so it needn't be nearer the real one than the gap without."], "caution": "Some of these results are doubtful; see the notes after them.", "structure": {"cell": {"a": 6.888, "c": 6.111}, "sites": [["Sr", "1a", 0, 0, 0], ["U", "2d", "1/3", "2/3", 0.5], ["S", "6k", 0.3695, 0, 0.2645]], "relaxed_in": "r²SCAN+rVV10", "starting_structure": "a calculated one from the Alexandria database"}, "values": {"magnetic_order": "antiferromagnetic", "kind_of_order_is_decided_in_this_method": true, "net_moment_μB_per_formula_unit": 0.0, "site_moments_μB": {"U": [1.2, -1.2]}, "with_spin_orbit": {"sizes_of_spin_moments_μB": {"U": 1.08}}, "without_it_on_the_same_k_points": {"sizes_of_spin_moments_μB": {"U": 1.2}}}, "ground_state": {"method": "r²SCAN+rVV10", "program": "dft", "energy_above_hull_meV_per_atom": 72}, "notes_on_the_results": {"notes": ["By their coarse meshes of k-points, the list's energies can be several meV off.", "Spins are opposed in all of the U–U pairs at 3.98 Å.", "This is the lowest state found from ten collinear starts. The list's distances and energies, per U, are from rougher runs with fewer k-points, on the structure relaxed from parallel spins. With the two compared states relaxed and with the full k-points, this state lies 318 meV per U below parallel spins. The list leaves out further states, from −16.9 up. In the list, the state at 0 is a metal.", "Parallel spins stay a metal, where this order has a gap. They may have missed a filling of the orbitals that would give them one too, so the difference between the two may not be a coupling of the spins."]}}